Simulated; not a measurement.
{"formula": "ZnV2O6", "space_group": "C2/m", "property": "thermal expansion", "method": {"name": "the quasi-harmonic approximation to first order (Grüneisen's relation), by finite displacements in r²SCAN", "program": "The DFT code for the forces and stresses, with our own scripts for the phonons and their sums", "known_error": "In our test of r²SCAN on 31 insulators without moments, mostly simple and all bonded in three dimensions, which left out unsettled results, the mean coefficient near 300 K was typically 9% from the measured one, and nine in ten were within 20%."}, "notes": ["Wavevectors q are in the reciprocal axes of the conventional cell.", "The remaining notes are on the crystal's structure and ground state.", "A measured crystal that otherwise matches it is reported with a distortion to a lower symmetry, which the calculated one lacks.", "In our tests on thirteen oxides of pentavalent V, the gap in r²SCAN was from 13% narrower than the measured one to 30% wider, and more often wider."], "caution": "Some of these results are doubtful; see the notes after them.", "structure": {"cell": {"a": 9.265, "b": 3.478, "c": 6.632, "beta": 110.34}, "sites": [["Zn", "2a", 0, 0, 0], ["V", "4i", 0.1958, 0, 0.6607], ["O", "4i", 0.0379, 0, 0.7276], ["O", "4i", 0.3059, 0, 0.4325], ["O", "4i", 0.3458, 0, 0.8888]], "relaxed_in": "r²SCAN", "starting_structure": "a calculated one from the Materials Project"}, "values": {"mean_linear_expansion_at_300_K_1e-6_per_K": null}, "ground_state": {"method": "r²SCAN", "program": "dft", "energy_above_hull_meV_per_atom": 5, "magnetic_order": "none"}, "notes_on_the_results": {"notes": ["The expansion isn't settled, since at the wavevectors that were sampled some modes change so steeply with strain that by 300 K the terms which this first-order theory leaves out are large. The mode most at fault lies at 36 cm⁻¹, with 37% of its kinetic energy on V, and has a Grüneisen parameter of 15.2. Taken at face value it gives a mean linear coefficient of 28.1 × 10⁻⁶/K. The numbers that follow may be far off, and aren't counted as results. The phonons are frozen waves at 3 special wavevectors, in supercells of up to 18 atoms, with the crystal pulled and pushed by up to 0.8%. The wavevectors were chosen from the lattice alone, since none of the learned potentials could guide the choice.", "At 300 K the mean linear coefficient is 28.1 × 10⁻⁶/K: 13.8 along a, 16.1 along b and 18.3 along c. The mean coefficient is 21.5 at 100 K and 27.0 at 200 K. By 400 K its length in one direction has changed by over 1.7%, beyond which this first-order theory isn't trusted. At face value, and if the crystal stays solid, it gives 28.1 at 400 K, 28.0 at 500 K, 27.8 at 700 K, 27.6 at 1000 K, 27.6 at 1300 K and an average of 27.9 from 300 to 1000 K, which isn't counted as a result. The modes and the stiffness are kept as at 0 K, so above 300 K a real crystal's coefficient usually rises further than these do.", "At 300 K the coefficient is the mean Grüneisen parameter, 0.78, times the heat capacity, 2.72 J/(K cm³), over three times the bulk modulus, 25.3 GPa by Reuss's bound, all at the volume that zero-point motion gives at 0 K. The first two multiply to the thermal pressure coefficient, by which the pressure rises at fixed volume: 2.13 MPa/K. The full quasi-harmonic approximation, which lets the crystal soften as it swells, runs away by 300 K. Here the full approximation takes each frequency as a straight line in the strain. In our test on seven cubic crystals, a fifth to a third of its rise over the first-order value came from that simplification.", "The lowest third of the modes, at 143 cm⁻¹ on average and with 45% of their kinetic energy on O, have a Grüneisen parameter of 1.63, and add 25.5 × 10⁻⁶/K to the mean coefficient. For the middle third (327 cm⁻¹, 81% on O) those are 0.21 and 2.8, and for the highest (712 cm⁻¹, 75% on O) −0.02 and −0.2. Each parameter may be off by 0.4 or more. Modes with a negative Grüneisen parameter cancel 14% of what the rest adds.", "In so low a symmetry the expansion's principal directions needn't be the cell's axes. The three principal coefficients are −17.5, 16.1 and 85.4 × 10⁻⁶/K at 300 K. The lowest lies at 33° to a, 90° to b and 36° to c, and the highest at 57° to a, 90° to b and 54° to c. At that rate β changes by −5.52° for each 1000 K.", "Zero-point motion changes the static crystal's volume by +0.37%, and warming to 300 K by a further +1.96%, which makes 11.39 Å³ per atom. The bulk modulus, 28.2 GPa in the static crystal, changes far more steeply with that than a crystal's usually does. So it isn't given when warm, and the coefficients, which are divided by it, are less sure. The heat capacity at 300 K is 18.3 J/(K·mol of atoms) at constant volume, and 18.7 at constant pressure.", "The calculated modes' frequencies follow, in cm⁻¹ at the volume of 0 K, with each one's Grüneisen parameter under an even pressure in brackets. At q = (0, 0, 1/2), which stands for 25.0% of the zone: 34 (16), 62 (1.97), 72 (0.69), 99 (0.66), 123 (0.97), 140 (1.32), 166 (0.52), 187 (2.01), 223 (1.45), 268 (0.84), 271 (1.51), 274 (0.36), 309 (0.24), 309 (0.33), 317 (0.19), 336 (−1.26), 361 (−0.63), 399 (0.87), 453 (0.92), 513 (−0.25), 522 (−0.37), 569 (−0.76), 723 (−0.54), 780 (−0.65), 856 (−0.34), 940 (−0.42), 962 (−0.22). At q = (1, 0, 1/2), which stands for 25.0% of the zone: 60 (2.00), 96 (0.80), 123 (2.20), 125 (5.36), 142 (1.18), 155 (1.51), 163 (−0.63), 169 (1.82), 218 (0.48), 239 (1.42), 263 (1.05), 272 (−1.36), 280 (0.13), 303 (−0.08), 311 (1.89), 343 (0.16), 362 (0.11), 401 (−0.20), 460 (1.03), 510 (−0.38), 516 (−0.64), 551 (−0.64), 723 (−0.53), 865 (−0.10), 875 (−0.61), 923 (−0.44), 969 (−0.44). At q = (1/2, 1/2, 1/2), which stands for 50.0% of the zone: 94 (1.04), 111 (−0.54), 120 (1.96), 128 (1.02), 156 (1.07), 171 (1.00), 192 (−0.05), 194 (1.56), 227 (1.72), 243 (0.12), 245 (−0.35), 299 (−0.12), 342 (0.33), 357 (0.34), 365 (0.46), 382 (0.38), 421 (−0.07), 429 (−0.26), 454 (0.73), 488 (0.44), 496 (0.49), 751 (−0.07), 779 (0.12), 814 (−0.67), 870 (−0.42), 906 (−0.20), 908 (−0.10).", "In DFT the crystal has no imaginary mode at the wavevectors that were calculated for these numbers, at the volume that it has at rest. But in the learned potentials PET-OMAD, PET-MAD and PET-OMat, which relax the structure in place of DFT, the crystal gives way to a deformation that keeps its symmetry in PET-OMAD, and has an imaginary mode of 54i cm⁻¹ at rest or under a slight strain in PET-MAD, and doesn't keep its structure in PET-OMat. None of the distortions that DFT tried, which a separate search in learned potentials chose and which were frozen in with nothing relaxed, lowers its energy by as much as 0.3 meV per atom. If it has a very soft mode after all, so few wavevectors miss what that adds. Left out are defects, melting and other changes of phase, and any anharmonicity beyond the modes' shift with strain.", "A separate calculation of its harmonic spectrum, by frozen waves, found no imaginary mode at its own wavevectors."]}, "run_times": {"this_property": ["The learned potential PET-OMAD, relaxation and elastic constants (9 atoms): 12 s on 4 vCPUs (Intel Xeon).", "The learned potential PET-MAD, relaxation, and quasi-harmonic phonons in supercells (9-atom unit cell): 90 s on 4 vCPUs (Intel Xeon).", "The learned potential PET-OMat, relaxation (9 atoms): 12 s on 4 vCPUs (Intel Xeon).", "The learned potential PET-MAD, search for soft phonons and shears in small supercells, with nothing relaxed (9-atom unit cell, 6 irreducible q-points): 28 s on 4 vCPUs (Intel Xeon).", "The learned potential PET-OMat, search for soft phonons and shears in small supercells, with nothing relaxed (9-atom unit cell, 6 irreducible q-points): 21 s on 4 vCPUs (Intel Xeon).", "r²SCAN single point, 87 runs: from 8 s (18 atoms, 192 k-points) to 17 s (18 atoms, 96 k-points) on 16 vCPUs (AMD EPYC), summing to 17 min.", "r²SCAN single point, 248 runs: from 8 s (9 atoms, 240 k-points) to 46 s (18 atoms, 80 k-points) on 4 vCPUs (AMD EPYC), summing to 1.9 h.", "Together these used 12 vCPU-hours."]}}